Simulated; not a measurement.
{"formula": "Cs2Rb2RuO4", "space_group": "C2/m", "property": "Mössbauer parameters", "of": {"nucleus": "99Ru"}, "method": {"name": "r²SCAN", "program": "dft", "known_error": "In our tests its isomer shifts missed 11 measured ones by 0.06 mm/s on average, of a range of 1.9."}, "notes": ["The parameters are for atoms at rest. Velocities are for the γ ray of 89.4 keV. The coupling is eQVzz, for the excited level's tabulated quadrupole moment Q of +231 mb (Stone, IAEA, INDC(NDS)-0833, 2021).", "The hyperfine field rests on the calculated magnetic order, leaves out its orbital and dipolar parts, which can be as large, and isn't given as a value. In our tests on two oxides, with parallel spins, it was 0.9 and 2.9 times the measured one.", "The isomer shift is against Ru metal, from the density at the nucleus by a straight line that is fitted to the measured shifts of 11 sites. Four of those are complex ions, which we calculated in salts of our own choice. We haven't compared this nucleus's calculated couplings with measured ones.", "The gradients are those of the magnetic state, whose order, uneven filling of the orbitals or slight distortion can give a site a gradient or an asymmetry that the structure's symmetry forbids.", "The gradient at Ru depends on how its open d shell is filled, which spin–orbit coupling, left out here, can change. In our tests on four salts of Fe with nearly degenerate d orbitals, the splittings were mostly 1.6 to 3 times too large.", "The remaining notes are on the crystal's structure and ground state.", "r²SCAN can choose the wrong magnetic order, or give one to a crystal that really has none."], "caution": "The crystal's structure or ground state is in some doubt; see the notes after the results.", "values": {"sites": {"Ru": {"isomer_shift_mm_per_s": 0.36, "quadrupole_coupling_mm_per_s": 0.06, "Vzz_1e21_V_per_m2": 0.78, "asymmetry": 0.32, "Vzz_axis": "at 85° to its shortest bond (to O)", "contact_hyperfine_field_T": null}}}, "structure": {"cell": {"a": 10.292, "b": 6.605, "c": 6.384, "beta": 109.37}, "sites": [["Cs", "4i", 0.3848, 0, 0.1671], ["Rb", "4i", 0.1919, 0, 0.5867], ["Ru", "2a", 0, 0, 0], ["O", "8j", 0.1077, 0.2026, 0.1895]], "relaxed_in": "r²SCAN", "starting_structure": "a calculated one, made by putting other elements into a structure from the Materials Project or the Crystallography Open Database and relaxing it with the learned potential PET-OMat"}, "ground_state": {"method": "r²SCAN", "program": "dft", "energy_above_hull_meV_per_atom": 0, "magnetic_order": "antiferromagnetic", "kind_of_order_is_decided_in_this_method": false}, "notes_on_the_results": {"notes": ["At Ru the calculation gives a contact hyperfine field of size 27.8 T.", "By Löwdin's projections, Ru's d orbitals hold 6.30 electrons, and dxy + dx²−y² − (dxz + dyz)/2 − dz² is −1.15, with z along the axis of Vzz. These counts move charge from anions to cations, so they compare only between sites with like neighbours, and to about 0.03 electron. A positive imbalance makes Vzz more positive, but uneven p orbitals, which aren't counted, often outweigh it.", "The remaining notes are on the crystal's structure and ground state.", "The magnetic order is undecided, since the lowest states are too close to rank with confidence.", "The gap depends on the order: in r²SCAN and on the same k-points, another state, with a net moment of 2.0 μB per formula unit, has a gap that is 0.11 eV narrower.", "Without a U, the gap in r²SCAN of a compound with moments on an open d shell can be several times too narrow.", "The ground state leaves out spin–orbit coupling, which is strong on Ru, and can change or remove the moments, and with them the order and any gap."]}, "run_times": {"this_property": ["r²SCAN single point with electric field gradients (18 atoms, 90 k-points, spin-polarised): 52 s on 16 vCPUs (Intel Xeon).", "r²SCAN single point (18 atoms, 90 k-points, spin-polarised): 95 s on 16 vCPUs (Intel Xeon).", "Together these used 39 vCPU-minutes."]}}